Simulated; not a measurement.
{"formula": "ZnGeAsP", "space_group": "Cc", "property": "elastic stiffness", "method": {"name": "r²SCAN, from the stresses under strains of about 1% with the atoms relaxed, at 0 K", "program": "dft", "known_error": "In our tests of r²SCAN on semiconductors and insulators without moments, the bulk modulus was typically 6% from the measured one (167 crystals), and the shear modulus 4%, mostly too high (57)."}, "notes": ["The constants are the independent ones, in Voigt's notation, with x along a and y in the plane of a and b.", "The first three moduli are a polycrystal's, as Hill's means of Reuss's and Voigt's bounds, and they give the sound speeds and the Debye temperature. The hydrostatic bulk modulus is a single crystal's, in the limit of zero pressure. The minimum conductivity is Cahill's estimate of what vibrations alone would carry in the same solid fully disordered, at high temperature, and isn't the crystal's.", "An elastically stable crystal can still have unstable vibrations.", "The remaining notes are on the crystal's structure and ground state.", "The gap in r²SCAN is typically 20 to 30% too narrow, by our tests."], "structure": {"cell": {"a": 7.87, "b": 7.863, "c": 6.72, "beta": 125.5}, "sites": [["Zn", "4a", 0, 0.1345, 0], ["Ge", "4a", 0.0136, 0.3798, 0.5001], ["As", "4a", 0.1341, 0.1245, 0.7501], ["P", "4a", 0.1317, 0.3781, 0.2505]], "relaxed_in": "r²SCAN", "starting_structure": "a calculated one from the Open Quantum Materials Database"}, "values": {"bulk_modulus_GPa": 76.8, "shear_modulus_GPa": 49.4, "young_modulus_GPa": 122, "poisson_ratio": 0.24, "elastically_stable": true, "elastic_constants_GPa": {"C11": 150, "C12": 25.6, "C13": 54.7, "C22": 150, "C23": 54.7, "C33": 122, "C44": 63.9, "C55": 64.0, "C66": 35.0, "C15": -0.5, "C25": 0.9, "C35": -0.6, "C46": -0.3}, "density_g_per_cm3": 4.79, "hydrostatic_bulk_modulus_GPa": 76.8, "bulk_modulus_bounds_GPa": [76.8, 76.8], "shear_modulus_bounds_GPa": [47.2, 51.7], "universal_anisotropy_index": 0.47, "bulk_over_shear_modulus": 1.55, "young_moduli_along_x_y_z_GPa": [125, 125, 87.5], "linear_compressibilities_along_x_y_z_per_TPa": [4.36, 4.36, 4.3], "longitudinal_sound_speed_km_per_s": 5.46, "transverse_sound_speed_km_per_s": 3.21, "mean_sound_speed_km_per_s": 3.56, "debye_temperature_K": 383, "minimum_lattice_thermal_conductivity_W_per_m_K": 0.86}, "ground_state": {"method": "r²SCAN", "program": "dft", "energy_above_hull_meV_per_atom": 3, "magnetic_order": "none"}, "run_times": {"this_property": ["r²SCAN relaxation in a fixed cell for the elastic constants, 8 runs (8 atoms, 120 k-points): from 8 s (2 steps) to 22 s (4 steps) on 16 vCPUs (AMD EPYC), summing to 2.0 min."]}}